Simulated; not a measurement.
{"formula": "Dy6Cu16Al7", "space_group": "Fm-3m", "property": "electric field gradients and quadrupole couplings", "method": {"name": "r²SCAN", "program": "our DFT code", "known_error": "In our tests on 74 crystals, none a known magnet or with a U, 83 quadrupole couplings lay typically 10% from the measured ones, but small ones can be far off, and in four salts with nearly degenerate d orbitals Fe's Mössbauer splittings were mostly 1.6 to 3 times too large."}, "notes": ["The gradients are those of the magnetic state, whose order, uneven filling of the orbitals or slight distortion can give a site a gradient or an asymmetry that the structure's symmetry forbids. An NQR line leaves out the hyperfine field of that order, which would split it.", "In our tests on five metals of lanthanides with 4f in the core, each relaxed in both codes, our DFT code's and VASP's gradients at atoms other than the lanthanide and Pt differed by up to a quarter, and small ones and their asymmetries by more.", "The remaining notes are on the crystal's structure and ground state.", "Dy is calculated as trivalent, with its 4f electrons held in the core, so their moment and levels are left out. Its PAW file is pslibrary's, regenerated with an added f projector that was set by agreement with VASP."], "caution": "Some of these results are doubtful; see the notes after them.", "values": {"sites": null}, "structure": {"cell": {"a": 12.24}, "sites": [["Dy", "24e", 0.2838, 0, 0], ["Cu", "32f", 0.1225, 0.1225, 0.1225], ["Cu", "32f", 0.3262, 0.3262, 0.3262], ["Al", "4a", 0, 0, 0], ["Al", "24d", 0, 0.25, 0.25]], "relaxed_in": "r²SCAN", "starting_structure": "a calculated one from the Materials Project"}, "ground_state": {"method": "r²SCAN", "program": "our DFT code", "energy_above_hull_meV_per_atom": 0, "magnetic_order_without_4f_moments": "ferromagnetic", "kind_of_order_is_decided_in_this_method": false}, "notes_on_the_results": {"notes": ["The gradients are for atoms at rest. Vzz is the tensor's principal value of largest size, in 10²¹ V/m², and η its asymmetry. C_Q is the size of eQVzz/h, for ⁶³Cu, which has spin 3/2 and Q = −220 mb (Stone, IAEA, INDC(NDS)-0833, 2021). A site's number counts its element's sites in the structure's order. None is given as a value, since a gradient at Cu didn't settle.", "At Cu1, Vzz = −1.01 along ⟨111⟩ (towards a neighbouring Al) and η = 0, so ⁶³Cu has C_Q = 5.36 MHz and its NQR line at 2.68 MHz.", "The gradient at Cu2 didn't settle, since its Vzz of about +0.57 changes by 0.16 on a coarser mesh of k-points.", "By Löwdin's projections, Cu1's d orbitals hold 9.71 electrons, and dxy + dx²−y² − (dxz + dyz)/2 − dz² is 0.00, with z along the axis of Vzz. These counts move charge from anions to cations, so they compare only between sites with like neighbours, and to about 0.03 electron. A positive imbalance makes Vzz more positive, but uneven p orbitals, which aren't counted, often outweigh it.", "Vzz at other sites: Dy +15.2, Al1 0 by symmetry, Al2 +0.33 (with η = 0.99, so of unsure sign). Vzz at Dy is unsure, since the 4f electrons are frozen as a round shell, which leaves out their own gradient.", "At another element's site that isn't called unsure, a coarser mesh of k-points may change the gradient by up to a quarter, or by 0.04 × 10²¹ V/m² where it is small.", "The remaining notes are on the crystal's structure and ground state.", "DFT often gives a metal weak moments, outside its 4f shells, that the real one lacks, so this one's may not be real. In the real crystal, ordered 4f spins can induce such weak moments, and set their order."]}, "run_times": {"this_property": ["Our DFT code, r²SCAN single point with electric field gradients, 2 runs (29 atoms, spin-polarised): 59 s (5×5×5 k-mesh) and 81 s (6×6×6 k-mesh) on 16 vCPUs (Intel Xeon).", "Our DFT code, r²SCAN single point (29 atoms, 6×6×6 k-mesh, spin-polarised): 80 s on 16 vCPUs (Intel Xeon).", "Together these used 59 vCPU-minutes."]}}